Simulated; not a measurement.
{"formula": "Fr3NpF6", "space_group": "C2/m", "property": "refractive index and optical absorption", "method": {"name": "r²SCAN by independent particles, moved to HSE06's gap, without excitons, local fields, phonons or spin–orbit coupling", "program": "dft", "known_error": "In our test on PbTe, whose gap spin–orbit coupling nearly closes, this method falsely made it a solar cell of 28% efficiency."}, "notes": ["Spin–orbit coupling, which is left out, splits a partly filled f shell, and may change the gap and this spectrum markedly.", "The onsets share the error of HSE06's gap. We have no test on such magnets, and in our tests on four magnetic dioxides of actinides HSE06 missed the measured gap by 0.3 eV on average.", "The remaining notes are on the crystal's structure and ground state.", "Rough estimates, from structures that learned potentials relaxed, put some other structures of this formula higher, and DFT didn't calculate them.", "Nearly all the compounds of Fr from which the hull is built are copies of like elements' compounds, so a missing competing phase is likelier than usual.", "A partly filled 5f shell has several states in r²SCAN, and a calculation can end in one that is up to 0.1 eV per atom above the lowest, with another gap and another ranking of the magnetic orders.", "The ground state's moments on neptunium are the spins alone, without the orbital moments that spin–orbit coupling brings. The real moments on neptunium, and their order, may be quite different, or they may vanish.", "r²SCAN puts the filled 5f levels of neptunium too high and the empty ones too low, so the real gap may be much wider than r²SCAN's, as it was by 1.5 to 2 eV in our tests of three dioxides.", "The ground state's two gaps alone don't show whether spin–orbit coupling has inverted the bands.", "With spin–orbit coupling a gap in r²SCAN is usually too narrow, unless the bands are inverted, so it needn't be nearer the real one than the gap without.", "r²SCAN can choose the wrong magnetic order, or give one to a crystal that really has none."], "caution": "Some of these results are doubtful; see the notes after them.", "structure": {"cell": {"a": 12.357, "b": 7.093, "c": 7.328, "beta": 124.05}, "sites": [["Fr", "2a", 0, 0, 0], ["Fr", "4i", 0.2468, 0, 0.7291], ["Np", "2d", 0, 0.5, 0.5], ["F", "4i", 0.2901, 0, 0.1844], ["F", "8j", 0.0685, 0.2759, 0.356]], "relaxed_in": "r²SCAN", "starting_structure": "a guess, made by putting other elements into another crystal's structure, with its cell estimated from like compounds, by learned potentials and a fit to DFT's volumes"}, "values": {"refractive_index_at_long_wavelengths": 1.55, "electronic_permittivity": 2.39, "refractive_index_at_589_nm": 1.56, "refractive_index_at_589_nm_by_polarisation": {"nearly perpendicular to the ab plane": 1.55, "along b": 1.56, "at 4° from a": 1.58}, "birefringence_at_long_wavelengths": 0.023, "birefringence_at_589_nm": 0.024, "abbe_number": null, "onset_of_direct_absorption_at_1_per_μm_eV": 4.15, "onset_above_band_gap_eV": 2.39, "onset_of_direct_absorption_at_10_per_μm_eV": 8.56, "direct_absorption_at_589_nm_per_μm": 0.14, "efficiency_of_an_ideal_solar_cell_0.5_μm_thick_by_direct_absorption_percent": 3.4}, "ground_state": {"method": "r²SCAN", "program": "dft", "energy_above_hull_meV_per_atom": 9, "magnetic_order": "ferromagnetic", "kind_of_order_is_decided_in_this_method": false}, "notes_on_the_results": {"notes": ["Spin–orbit coupling takes much of r²SCAN's gap, so this spectrum, which lacks it, may be far from the real one.", "Every transition is moved up by 1.24 eV, which makes the least direct gap 1.77 eV, as in HSE06. That is also its band gap, to within 0.02 eV.", "The transition across r²SCAN's least direct gap, at Γ, is weak: its Kane energy 2|p|²/m is 0.01 eV, as a mean over polarisations. No transition at that point up to 3.0 eV higher has a mean Kane energy of 1 eV.", "Direct absorption that is under 1 per μm, but can still matter in a thick piece, begins at the least direct gap of 1.77 eV.", "Some polarisation reaches 1 per μm at 4.04 eV, and at 4.44 eV all of them do, a spread of 0.40 eV. The first polarisation lies along a and the last nearly perpendicular to the ab plane, 84° apart.", "Up to 9 eV, the mean ε₂, smoothed by 0.1 eV, has a peak of 0.54 at 4.9 eV.", "Light of 589 nm lies above the direct gap, so the index there is the real part of a complex one, which we haven't tested and which can change fast with the wavelength. The mean index rises by 0.0055 from 656 to 486 nm, for an Abbe number of 102.6, which doesn't count, since the crystal absorbs at or near those wavelengths.", "Sunlight (AM1.5G) offers 20.8 mA/cm² above the band gap of 1.76 eV, of which a film 500 nm thick on a mirror, with no reflection at its front, absorbs 2.6. With only the radiative loss of a perfect absorber with that gap, a film's efficiency would be 3.4%. That is as uncertain as the absorption near the edge.", "The shift exceeds the gap that it corrects, so the strength of the absorption near the edge is uncertain. Where that absorption is strong, the index is uncertain too, even at long wavelengths. In a magnet one shift for all transitions is crude, and those within an ion's own shell, which colour many such crystals, are missing. With Np, spin–orbit coupling could lower the edge by anything from almost nothing to about 1.2 eV, and no value from this spectrum is corrected for that. If p, d or f levels of Np form a band edge, spin–orbit coupling mixes them, which can brighten a weak or forbidden transition, though not one that parity forbids, and can shrink the spread between polarisations. r²SCAN misplaces the f levels of Np, so the transitions from or to them are unreliable.", "The remaining notes are on the crystal's structure and ground state.", "The magnetic order is undecided, since the lowest states are too close to rank with confidence. The spins lie 7.1 Å or more apart and hardly couple, so they would be paramagnetic at all but the lowest temperatures."]}, "run_times": {"this_property": ["HSE06 single point with band energies (10 atoms, 3×3×3 k-mesh, bands at 6 k-points, spin-polarised): 8.7 min on 16 vCPUs (Intel Xeon).", "PBEsol+U single point, 2 runs (10 atoms, 2×2×2 k-mesh, spin-polarised): 15 to 21 s each on 4 vCPUs (Intel Xeon).", "PBEsol+U search for the lowest filling of the orbitals (10 atoms, 2×2×2 k-mesh, spin-polarised, light settings): 73 s on 4 vCPUs (Intel Xeon).", "HSE06 single point with band energies, with its SCF unconverged, 2 runs (10 atoms, 3×3×3 k-mesh, bands at 6 k-points, spin-polarised): 1.8 to 4.2 min each on 16 vCPUs (Intel Xeon).", "r²SCAN single point with independent-particle optics, 2 runs (10 atoms, 144 k-points, spin-polarised): 48 s (1 k-point for the optics, 28 empty bands) and 11 min (61 empty bands, k·p interpolation between the k-points) on 16 vCPUs (Intel Xeon).", "Together these used 7.1 vCPU-hours."]}}